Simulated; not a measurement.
{"formula": "Ag2CdSiTe2Se2", "space_group": "C2", "property": "point defect", "of": {"defect": "Te vacancy"}, "method": {"name": "HSE06 supercell at one k-point, with the atoms held where r²SCAN+rVV10 left them after a search in PBEsol, and corrected for its size", "program": "VASP 6.6.1, with our DFT code for the band gap and the permittivities, and pydefect 0.10.1 for the correction", "known_error": "Seven anion vacancies' levels were 0.5 eV from measured ones on average."}, "notes": ["Charges from +2 to −2 were calculated, in a supercell of 48 atoms whose images lie 11.4 Å apart. There, at one mean-value k-point, away from Γ, VASP relaxed 16 defect structures with PBEsol, and then, with r²SCAN+rVV10, the best at each charge that the defect held. A relaxation stops, often at its first step in the second functional, once it is predicted to gain under 4 meV more in the first or 8 meV in the second, and that gain is counted. One that runs out of steps may have up to 50 meV left. The size correction (after Kumagai and Oba) uses a static permittivity of 10.2 to 11.5 by axis.", "The remaining notes are on the crystal's structure and ground state.", "r²SCAN+rVV10 puts Cu's and Ag's filled d levels too high, so such a compound's gap is typically 0.6 to 1.1 eV too narrow, and can close.", "With spin–orbit coupling a gap in r²SCAN+rVV10 is usually too narrow, so it needn't be nearer the real one than the gap without."], "caution": "Some of these results are doubtful; see the notes after them.", "values": {"host_band_gap_eV": 1.33, "stable_charges": [2, 0, -1, -2], "transition_levels": [{"charges": "+2/0", "above_valence_band_eV": 0.33, "below_conduction_band_eV": 1.0}, {"charges": "0/-1", "above_valence_band_eV": 0.97, "below_conduction_band_eV": 0.36}, {"charges": "-1/-2", "above_valence_band_eV": 1.23, "below_conduction_band_eV": 0.1}]}, "structure": {"cell": {"a": 13.541, "b": 6.044, "c": 6.004, "beta": 114.75}, "sites": [["Ag", "4c", 0.2487, 0, 0.2842], ["Cd", "2a", 0, 0.533, 0], ["Si", "2b", 0, 0.051, 0.5], ["Te", "4c", 0.1277, 0.8039, 0.8387], ["Se", "4c", 0.1102, 0.253, 0.3738]], "relaxed_in": "r²SCAN+rVV10", "starting_structure": "a calculated one from the Open Quantum Materials Database"}, "ground_state": {"method": "r²SCAN+rVV10", "program": "our DFT code", "energy_above_hull_meV_per_atom": 60, "magnetic_order": "none"}, "notes_on_the_results": {"notes": ["VASP then ran HSE06 on five of the defect's structures and on the perfect cell, with the atoms held. Those are the states that were stable in r²SCAN or might become so, and the hybrid hasn't tested any other charge. The valence-band top is the perfect cell's highest level, moved by r²SCAN's step from its k-point to the true top, and the gap of 1.3 eV is HSE06's by our DFT code. These values leave out spin–orbit coupling, which narrows the ground state's gap by 0.11 eV.", "As the Fermi level rises through the gap, the defect's charge goes from +2 to 0, then −1, then −2. (+2/0) lies 0.33 eV above the valence-band top and 1.00 eV below the conduction-band bottom. It takes more than one electron at once (negative U), and there the charge +1 lies 0.31 eV higher. (0/−1) lies 0.97 eV above the valence-band top and 0.36 eV below the conduction-band bottom. (−1/−2) lies 1.23 eV above the valence-band top and 0.10 eV below the conduction-band bottom.", "Counting from the valence-band top, the study from r²SCAN+rVV10's energies, in the same gap, has (+2/0) at 0.22 eV; (0/−1) at 0.93 eV; (−1/−2) at 1.14 eV.", "At a charge of +2, one Ag atom nearby moves 1.0 Å away from the site, and then has 2 Se at 2.53 to 2.59 Å and 1 Te at 2.71 Å, while 2 other Ag atoms move 0.5 to 0.6 Å. At a charge of 0, one Ag atom nearby moves 3.2 Å, into the empty site, and then has 1 Si at 2.55 Å, 2 Ag at 2.74 to 3.08 Å, 1 Cd at 2.82 Å, 2 Se at 2.86 Å and 1 Te at 2.88 Å, while one other Ag atom moves 3.1 Å. At a charge of −1, with one unpaired electron and 52% of the atoms' spin on one Cd, one Si and two Ag, one Ag atom nearby moves 2.0 Å towards the site, and then has 1 Ag at 2.64 Å, 1 Si at 2.64 Å, 1 Se at 2.70 Å and 1 Cd at 2.86 Å, while one other Ag atom moves 2.0 Å towards the site. At a charge of −2, one Ag atom nearby moves 2.2 Å, into the empty site, and then has 1 Si at 2.48 Å, 1 Cd at 2.74 Å, 1 Ag at 2.77 Å and 1 Se at 2.97 Å.", "That near the conduction-band bottom, and at so high a charge, (−1/−2) may not lie in the gap at all, given the error of the correction for the cell's size.", "At a charge of 0 and −2 it has in effect become Ag on Te's site beside a vacancy of Ag. No barrier to that change was calculated, so a plain vacancy may persist, with other levels. Only the nearest neighbours are listed, so longer bonds may be left out."]}, "run_times": {"this_property": ["Our DFT code, r²SCAN single point, 2 runs (8 atoms): 10 s (48 k-points) and 22 s (200 k-points) on 4 vCPUs.", "Our DFT code, r²SCAN single point with band energies, 3 runs (8 atoms, 96 k-points): from 16 s (bands at 17 k-points) to 44 s (bands at 180 k-points) on 4 vCPUs, summing to 96 s.", "Our DFT code, HSE06 single point with band energies (8 atoms, 75 k-points, bands at 2 k-points): 2.4 min on 16 vCPUs (AMD EPYC).", "Our DFT code, HSE06 single point (8 atoms, 75 k-points): 1.8 min on 16 vCPUs (AMD EPYC).", "Our DFT code, r²SCAN single point with band energies (8 atoms, 100 k-points, bands at 4 k-points): 16 s on 4 vCPUs (AMD EPYC).", "Our DFT code, r²SCAN DFPT Γ-point phonons, permittivity and Born charges with their ground state (8 atoms, 96 k-points, 648-point k-mesh for the density and further k-points of its own for the field's response): 3.2 min on 16 vCPUs (AMD EPYC).", "pydefect, finite-size charge corrections, 24 runs: 2 to 3 s each on 4 vCPUs, summing to 55 s.", "Its runs, timed or not, include those on the perfect crystal, and the semilocal search for the defect's structures."]}}